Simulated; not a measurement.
{"formula": "Ca2Cu4Si3P", "space_group": "P4mm", "property": "Bader charges", "method": {"name": "r²SCAN, with Bader's analysis of the density", "program": "our DFT code", "known_error": "In our tests on over 100 crystals, our DFT code's and VASP's mean charges of an element differed by 0.01 e in the median, and by about 0.3 e at most, in perchlorates, where our DFT code's match a calculation with all the electrons."}, "notes": ["Sites are numbered by element in the order of the structure's list, and are given only where an element's atoms differ by 0.05 e or more.", "A Bader charge is not an oxidation state: in a salt it's usually smaller, and in an alloy it also counts how the atoms share the space.", "Our own script averages the atoms' charges, and gives any maximum of the density on a bond between two like atoms of a non-metal or metalloid to those atoms.", "Electrons between the atoms, as in an electride, count as an atom's unless the density has a maximum there."], "values": {"mean_charges_e": {"Ca": 1.39, "Cu": -0.16, "Si": -0.27, "P": -1.32}, "charges_of_unlike_sites_e": {"Cu1": -0.04, "Cu2": -0.28, "Si1": -0.47, "Si2": -0.41, "Si3": 0.07}, "mean_basin_volumes_Å3": {"Ca": 12.7, "Cu": 14.3, "Si": 18.0, "P": 21.7}}, "structure": {"cell": {"a": 3.997, "c": 9.91}, "sites": [["Ca", "1a", 0, 0, 0], ["Ca", "1b", 0.5, 0.5, 0.4972], ["Cu", "2c", 0.5, 0, 0.2457], ["Cu", "2c", 0.5, 0, 0.7492], ["Si", "1a", 0, 0, 0.3782], ["Si", "1a", 0, 0, 0.6166], ["Si", "1b", 0.5, 0.5, 0.8776], ["P", "1b", 0.5, 0.5, 0.1102]], "relaxed_in": "r²SCAN", "starting_structure": "a calculated one, made by putting other elements into a structure from the Materials Project or the Crystallography Open Database and relaxing it with the learned potential PET-OMat"}, "ground_state": {"method": "r²SCAN", "program": "our DFT code", "energy_above_hull_meV_per_atom": 15, "magnetic_order": "none"}, "run_times": {"this_property": ["Our DFT code, r²SCAN single point with Bader charges (10 atoms, 588 k-points): 20 s on 4 vCPUs (AMD EPYC)."]}}